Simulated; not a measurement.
{"formula": "Ba8HfTi7O24", "space_group": "I4mm", "property": "dielectric response", "method": {"name": "r²SCAN perturbation theory, at 0 K", "program": "dft", "known_error": "In our tests against measurements, in r²SCAN, electronic permittivities over 5, in transition metals' compounds, were typically 16% too high (12 crystals)."}, "notes": ["But for a few atoms, the crystal's cell is nearly 8 copies of a smaller one. The smaller cell's bands and phonon branches are folded into this one's zone, so a gap may be direct, or a state or mode lie at Γ, only by that folding.", "The indices and the reflectance, at normal incidence, hold well below the gap and above the vibrations, and the polarisability is by Clausius and Mossotti's relation. A single permittivity is a mean over directions, and the single index and the reflectance follow from the mean electronic permittivity. The principal indices are listed lowest first, and the birefringence is their spread.", "Tensors have x along a and y in the plane of a and b, and a Born tensor is that of the atom at its site's listed position, with a row for each direction of the field. An element's sites are numbered in the structure's order.", "The listed frequencies are harmonic, at Γ and transverse, with each degenerate set given once, and a negative one is imaginary. Stability away from Γ wasn't calculated.", "The values leave out spin–orbit coupling.", "The remaining notes are on the crystal's structure and ground state.", "The gap in r²SCAN is typically 20 to 30% too narrow, by our tests."], "values": {"static_permittivity": null, "electronic_permittivity": 5.36, "ionic_permittivity": null, "refractive_index": 2.31, "principal_refractive_indices": [2.238, 2.351, 2.351], "birefringence": 0.113, "reflectance_below_the_gap": 0.157, "electronic_polarisability_Å3_per_formula_unit": 74.3, "static_permittivity_tensor": null, "electronic_permittivity_tensor": [[5.53, 0, 0], [0, 5.53, 0], [0, 0, 5.01]], "born_charges_e": [{"site": "Ba1", "mean": 2.76, "tensor": [[2.72, -0.02, -0.07], [-0.02, 2.72, -0.07], [0, 0, 2.84]]}, {"site": "Ba2", "mean": 2.75, "tensor": [[2.72, -0.01, 0.06], [-0.01, 2.72, 0.06], [0.12, 0.12, 2.8]]}, {"site": "Hf", "mean": 6.42, "tensor": [[6.53, 0, 0], [0, 6.53, 0], [0, 0, 6.19]]}, {"site": "Ti1", "mean": 6.34, "tensor": [[6.73, 0, 0], [0, 6.73, 0], [0, 0, 5.55]]}, {"site": "Ti2", "mean": 6.46, "tensor": [[6.89, 0, 0], [0, 6.89, 0], [0, 0, 5.61]]}, {"site": "Ti3", "mean": 6.53, "tensor": [[6.86, 0, 0], [0, 6.86, 0], [0, 0, 5.89]]}, {"site": "Ti4", "mean": 6.11, "tensor": [[6.17, 0, 0], [0, 6.8, 0], [0, 0, 5.34]]}, {"site": "Ti5", "mean": 6.3, "tensor": [[6.84, 0, 0], [0, 6.73, 0], [0, 0, 5.32]]}, {"site": "O1", "mean": -2.83, "tensor": [[-1.97, 0, 0], [0, -1.97, 0], [0, 0, -4.56]]}, {"site": "O2", "mean": -2.92, "tensor": [[-1.96, 0, 0], [0, -1.96, 0], [0, 0, -4.85]]}, {"site": "O3", "mean": -3.0, "tensor": [[-2.13, 0, 0], [0, -2.13, 0], [0, 0, -4.75]]}, {"site": "O4", "mean": -2.89, "tensor": [[-2.1, 0, 0], [0, -2.1, 0], [0, 0, -4.47]]}, {"site": "O5", "mean": -2.76, "tensor": [[-1.84, 0, 0], [0, -2.01, 0], [0, 0, -4.42]]}, {"site": "O6", "mean": -2.72, "tensor": [[-1.99, 0, 0], [0, -1.88, 0], [0, 0, -4.28]]}, {"site": "O7", "mean": -3.15, "tensor": [[-5.44, 0, -0.03], [0, -2.1, 0], [-0.03, 0, -1.9]]}, {"site": "O8", "mean": -3.12, "tensor": [[-5.39, 0, -0.02], [0, -1.97, 0], [0.01, 0, -1.98]]}, {"site": "O9", "mean": -3.16, "tensor": [[-5.46, 0, -0.05], [0, -2.13, 0], [-0.02, 0, -1.88]]}, {"site": "O10", "mean": -3.07, "tensor": [[-5.08, 0, -0.1], [0, -2.13, 0], [-0.16, 0, -2.01]]}], "infrared_active_frequencies_cm-1": [-179, -162, -144, 100, 101, 106, 107, 109, 119, 131, 137, 148, 157, 173, 173, 176, 198, 213, 224, 226, 228, 232, 253, 267, 271, 278, 287, 298, 299, 311, 328, 338, 341, 365, 382, 389, 394, 410, 421, 425, 435, 453, 466, 480, 495, 496, 500, 506, 526, 544, 563, 698, 705, 735, 759, 802], "permittivity_that_each_adds": null, "other_optical_frequencies_cm-1": [101, 104, 105, 108, 110, 116, 118, 126, 163, 196, 196, 204, 281, 317, 326, 347, 347, 347, 349, 355, 359, 430, 432, 471, 537, 582, 721, 753], "highest_polar_longitudinal_frequency_cm-1": 802}, "structure": {"cell": {"a": 8.004, "c": 16.408}, "sites": [["Ba", "8c", 0.2456, 0.2456, 0], ["Ba", "8c", 0.2483, 0.2483, 0.2525], ["Hf", "2a", 0, 0, 0.6262], ["Ti", "2a", 0, 0, 0.1311], ["Ti", "2a", 0, 0, 0.3797], ["Ti", "2a", 0, 0, 0.877], ["Ti", "4b", 0, 0.5, 0.1319], ["Ti", "4b", 0, 0.5, 0.3809], ["O", "2a", 0, 0, 0.2435], ["O", "2a", 0, 0, 0.4927], ["O", "2a", 0, 0, 0.7496], ["O", "2a", 0, 0, 0.9913], ["O", "4b", 0, 0.5, 0.2432], ["O", "4b", 0, 0.5, 0.4914], ["O", "8d", 0.2488, 0, 0.3715], ["O", "8d", 0.2488, 0, 0.1221], ["O", "8d", 0.2513, 0, 0.8718], ["O", "8d", 0.2582, 0, 0.6202]], "relaxed_in": "r²SCAN", "starting_structure": "an ordered model of a disordered alloy, made by putting other elements into a structure from the Materials Project or the Crystallography Open Database and relaxing it with the learned potential PET-OMat"}, "ground_state": {"method": "r²SCAN", "program": "dft", "energy_above_hull_meV_per_atom": 6, "magnetic_order": "none"}, "notes_on_the_results": {"notes": ["The static permittivity is too unsure to count as a result. A vibration at Γ is imaginary, at 179i cm⁻¹, so in r²SCAN the crystal would distort, unless zero-point motion or heat holds it. The ions' response holds only at a minimum. Moving the atoms along the vibration at 179i cm⁻¹ would lower the space group to Cm, or further, depending on how its components are combined. From the electrons and the real vibrations alone, the static permittivity would be 16.1 in the plane of a and b and 26.3 along c, with a mean of 19.5.", "The lowest optical vibration's kinetic energy is 52% Ti and 48% O, and the highest one's 98% O.", "By site, the lowest vibration's kinetic energy is 20% Ti5, 17% O9, 17% O7 and 12% Ti3."]}, "run_times": {"this_property": ["r²SCAN DFPT Γ-point phonons, permittivity and Born charges with their ground state (40 atoms, 32 k-points, 32-point k-mesh for the density and further k-points of its own for the field's response): 4.1 min on 16 vCPUs (AMD EPYC)."]}}